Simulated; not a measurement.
{"material": "Cu(111) on Pt₂Si(101) (ThH₂ structure)", "family": "metal films on silicides and a germanide", "design": {"metal": "Cu(111)", "substrate": "Pt2Si(101)"}, "interface": "Cu(111) on Pt₂Si(101) (ThH₂ structure)", "metal_structure": "fcc", "model": "A clean film on a clean face, at 0 K. It is strained to a common cell with at least six of its atoms to a layer, and never to a smaller one or a multiple of that, even where the two lattices match, so it usually meets the face at many different sites. The work of adhesion is the work to part them, or twice the metal's surface energy if that is less. The contact angle follows from it by the Young–Dupré equation.", "method": "r²SCAN+rVV10 with PAW at 450 eV, in the DFT code. The learned potential PET-MAD searched for the face's reconstruction and the film's placing, and DFT relaxed the lowest that it found, with the ceramic's lower half held and the film's outer layers rigid. There is no dipole correction. Each material's crystal and surface energy, and an insulator's band edges, were calculated once beforehand, and aren't among this design's timed runs.", "check_against_measurements": {"summary": "No measurement of wetting was found for these crystals, so the values are unchecked. On insulating oxides and halides, the same method's changes were 0.73 J/m² off, against 0.84 for predicting none.", "properties": {}}, "work_of_adhesion_J_per_m2": 2.93, "work_to_part_J_per_m2": 2.93, "work_to_part_before_sides_relax_J_per_m2": 3.18, "work_to_part_by_PET_MAD_J_per_m2": 2.39, "given_back_as_sides_relax_J_per_m2": {"film": 0.19, "ceramic": 0.07}, "contact_angle_degrees": 55, "metal_surface_energy_J_per_m2": 1.85, "ceramic_surface_energy_mean_of_both_faces_J_per_m2": 1.71, "first_layer_above_highest_ceramic_atom_angstrom": 2.07, "first_layer_to_nearest_ceramic_atom": {"Cu–Pt": {"least_angstrom": 2.43, "mean_angstrom": 2.6, "film_atoms": 18, "film_atoms_near_the_least": 17, "near_means_within_angstrom": 0.35}, "Cu–Si": {"least_angstrom": 2.5, "mean_angstrom": 3.03, "film_atoms": 18, "film_atoms_near_the_least": 5, "near_means_within_angstrom": 0.35}}, "in_the_top_angstrom_of_a_cell_of_the_bare_face": "1 Pt and 1 Si", "area_angstrom2": 98.0, "film_principal_strains": [0.0346, -0.0412], "angle_as_laid_between_film_shortest_in_plane_bond_and_face_shortest_repeat_degrees": 13.3, "k_mesh": [4, 2, 1], "crystals": ["Pt₂Si is indexed in I4/mmm, with a = 3.935 Å, c = 5.933 Å, as DFT relaxed it. It started from the Crystallography Open Database's entry 1539010, which PET-MAD relaxed first."], "structure_relaxed_by_PET_MAD": {"cell_angstrom": [[0.26, -6.887, 0.0], [14.104, 3.444, 0.0], [0.0, 0.0, 27.198]], "elements": ["Pt", "Pt", "Pt", "Pt", "Pt", "Pt", "Pt", "Si", "Si", "Si", "Si", "Si", "Si", "Si", "Pt", "Pt", "Pt", "Pt", "Pt", "Pt", "Pt", "Pt", "Pt", "Pt", "Pt", "Pt", "Pt", "Pt", "Si", "Si", "Si", "Si", "Si", "Si", "Si", "Pt", "Pt", "Pt", "Pt", "Pt", "Pt", "Pt", "Pt", "Pt", "Pt", "Pt", "Pt", "Pt", "Pt", "Si", "Si", "Si", "Si", "Si", "Si", "Si", "Pt", "Pt", "Pt", "Pt", "Pt", "Pt", "Pt", "Cu", "Cu", "Cu", "Cu", "Cu", "Cu", "Cu", "Cu", "Cu", "Cu", "Cu", "Cu", "Cu", "Cu", "Cu", "Cu", "Cu", "Cu", "Cu", "Cu", "Cu", "Cu", "Cu", "Cu", "Cu", "Cu", "Cu", "Cu", "Cu", "Cu", "Cu", "Cu", "Cu", "Cu", "Cu", "Cu", "Cu", "Cu", "Cu", "Cu", "Cu", "Cu", "Cu", "Cu", "Cu", "Cu", "Cu", "Cu", "Cu", "Cu", "Cu", "Cu", "Cu", "Cu", "Cu", "Cu", "Cu", "Cu", "Cu", "Cu", "Cu", "Cu", "Cu", "Cu", "Cu", "Cu", "Cu", "Cu", "Cu", "Cu", "Cu", "Cu"], "positions_angstrom": [[9.632, -0.83, 5.5], [5.565, -0.83, 5.5], [1.498, -0.83, 5.5], [11.536, 2.613, 5.5], [7.729, -4.274, 5.5], [3.662, -4.274, 5.5], [13.699, -0.83, 5.5], [7.629, -1.97, 6.004], [3.562, -1.97, 6.004], [13.6, 1.473, 6.004], [9.533, 1.473, 6.004], [5.726, -5.414, 6.004], [1.659, -5.414, 6.004], [11.696, -1.97, 6.004], [9.73, -3.131, 6.941], [5.663, -3.131, 6.941], [1.596, -3.131, 6.941], [11.634, 0.312, 6.941], [7.567, 0.312, 6.941], [3.5, 0.312, 6.941], [13.797, -3.131, 6.941], [7.697, -2.007, 8.523], [3.63, -2.007, 8.523], [13.667, 1.436, 8.523], [9.6, 1.436, 8.523], [5.794, -5.451, 8.523], [1.727, -5.451, 8.523], [11.764, -2.007, 8.523], [9.777, -3.156, 9.353], [5.71, -3.156, 9.353], [1.643, -3.156, 9.353], [11.68, 0.288, 9.353], [7.613, 0.288, 9.353], [3.546, 0.288, 9.353], [13.844, -3.156, 9.353], [9.675, -0.853, 10.182], [5.606, -0.849, 10.184], [1.542, -0.858, 10.196], [11.578, 2.596, 10.18], [7.779, -4.299, 10.195], [3.707, -4.296, 10.186], [13.746, -0.852, 10.194], [9.802, -3.161, 11.789], [5.725, -3.142, 11.767], [1.656, -3.178, 11.803], [11.692, 0.312, 11.772], [7.604, 0.27, 11.79], [3.561, 0.287, 11.784], [13.834, -3.161, 11.775], [9.701, -0.866, 12.683], [5.659, -0.86, 12.75], [1.576, -0.901, 12.724], [11.603, 2.599, 12.749], [7.81, -4.32, 12.724], [3.725, -4.307, 12.723], [13.793, -0.868, 12.74], [7.716, -2.038, 13.388], [3.655, -2.0, 13.365], [13.661, 1.438, 13.378], [9.59, 1.429, 13.358], [5.8, -5.416, 13.368], [1.722, -5.501, 13.372], [11.781, -1.957, 13.374], [7.671, -8.046, 15.682], [8.333, -5.643, 15.469], [9.069, -3.166, 15.409], [10.018, -7.571, 15.181], [10.73, -5.048, 15.641], [11.386, -2.587, 15.711], [12.371, -6.953, 15.376], [13.033, -4.427, 15.541], [13.773, -1.986, 15.292], [14.73, -6.415, 15.578], [15.398, -3.944, 15.272], [16.122, -1.354, 15.704], [17.044, -5.813, 15.638], [17.744, -3.314, 15.306], [18.429, -0.802, 15.268], [19.456, -5.23, 15.49], [5.983, -6.231, 15.684], [6.705, -3.721, 15.362], [6.706, -9.217, 17.578], [7.392, -6.686, 17.646], [8.1, -4.223, 17.535], [9.098, -8.647, 17.545], [9.732, -6.184, 17.541], [10.435, -3.667, 17.638], [11.403, -7.992, 17.572], [12.122, -5.583, 17.586], [12.808, -3.077, 17.607], [13.756, -7.516, 17.544], [14.469, -4.969, 17.548], [15.134, -2.53, 17.544], [16.094, -6.88, 17.658], [16.796, -4.365, 17.556], [17.544, -1.95, 17.555], [18.463, -6.36, 17.554], [19.139, -3.879, 17.6], [5.751, -4.75, 17.56], [5.487, -3.396, 19.642], [6.444, -7.796, 19.642], [7.141, -5.309, 19.642], [7.837, -2.822, 19.642], [8.795, -7.222, 19.642], [9.491, -4.735, 19.642], [10.188, -2.248, 19.642], [11.145, -6.648, 19.642], [11.842, -4.161, 19.642], [12.539, -1.674, 19.642], [13.496, -6.074, 19.642], [14.193, -3.587, 19.642], [14.89, -1.1, 19.642], [15.847, -5.5, 19.642], [16.544, -3.013, 19.642], [17.24, -0.526, 19.642], [18.198, -4.927, 19.642], [18.894, -2.44, 19.642], [7.779, -8.243, 21.698], [8.476, -5.756, 21.698], [9.172, -3.268, 21.698], [10.13, -7.669, 21.698], [10.826, -5.182, 21.698], [11.523, -2.695, 21.698], [12.48, -7.095, 21.698], [13.177, -4.608, 21.698], [13.874, -2.121, 21.698], [14.831, -6.521, 21.698], [15.528, -4.034, 21.698], [16.224, -1.547, 21.698], [17.182, -5.947, 21.698], [17.878, -3.46, 21.698], [18.575, -0.973, 21.698], [19.532, -5.373, 21.698], [6.125, -6.33, 21.698], [6.822, -3.842, 21.698]]}, "structure_relaxed_by_DFT": {"cell_angstrom": [[0.26, -6.887, 0.0], [14.104, 3.444, 0.0], [0.0, 0.0, 27.198]], "elements": ["Pt", "Pt", "Pt", "Pt", "Pt", "Pt", "Pt", "Si", "Si", "Si", "Si", "Si", "Si", "Si", "Pt", "Pt", "Pt", "Pt", "Pt", "Pt", "Pt", "Pt", "Pt", "Pt", "Pt", "Pt", "Pt", "Pt", "Si", "Si", "Si", "Si", "Si", "Si", "Si", "Pt", "Pt", "Pt", "Pt", "Pt", "Pt", "Pt", "Pt", "Pt", "Pt", "Pt", "Pt", "Pt", "Pt", "Si", "Si", "Si", "Si", "Si", "Si", "Si", "Pt", "Pt", "Pt", "Pt", "Pt", "Pt", "Pt", "Cu", "Cu", "Cu", "Cu", "Cu", "Cu", "Cu", "Cu", "Cu", "Cu", "Cu", "Cu", "Cu", "Cu", "Cu", "Cu", "Cu", "Cu", "Cu", "Cu", "Cu", "Cu", "Cu", "Cu", "Cu", "Cu", "Cu", "Cu", "Cu", "Cu", "Cu", "Cu", "Cu", "Cu", "Cu", "Cu", "Cu", "Cu", "Cu", "Cu", "Cu", "Cu", "Cu", "Cu", "Cu", "Cu", "Cu", "Cu", "Cu", "Cu", "Cu", "Cu", "Cu", "Cu", "Cu", "Cu", "Cu", "Cu", "Cu", "Cu", "Cu", "Cu", "Cu", "Cu", "Cu", "Cu", "Cu", "Cu", "Cu", "Cu", "Cu", "Cu"], "positions_angstrom": [[9.632, -0.83, 5.5], [5.565, -0.83, 5.5], [1.498, -0.83, 5.5], [11.536, 2.613, 5.5], [7.729, -4.274, 5.5], [3.662, -4.274, 5.5], [13.699, -0.83, 5.5], [7.629, -1.97, 6.004], [3.562, -1.97, 6.004], [13.6, 1.473, 6.004], [9.533, 1.473, 6.004], [5.726, -5.414, 6.004], [1.659, -5.414, 6.004], [11.696, -1.97, 6.004], [9.73, -3.131, 6.941], [5.663, -3.131, 6.941], [1.596, -3.131, 6.941], [11.634, 0.312, 6.941], [7.567, 0.312, 6.941], [3.5, 0.312, 6.941], [13.797, -3.131, 6.941], [7.697, -2.007, 8.523], [3.63, -2.007, 8.523], [13.667, 1.436, 8.523], [9.6, 1.436, 8.523], [5.794, -5.451, 8.523], [1.727, -5.451, 8.523], [11.764, -2.007, 8.523], [9.777, -3.156, 9.353], [5.71, -3.156, 9.353], [1.643, -3.156, 9.353], [11.68, 0.288, 9.353], [7.613, 0.288, 9.353], [3.546, 0.288, 9.353], [13.844, -3.156, 9.353], [9.685, -0.862, 10.177], [5.616, -0.856, 10.175], [1.553, -0.868, 10.193], [11.588, 2.588, 10.172], [7.789, -4.308, 10.193], [3.717, -4.306, 10.181], [13.755, -0.859, 10.186], [9.818, -3.19, 11.773], [5.745, -3.157, 11.749], [1.669, -3.202, 11.782], [11.715, 0.297, 11.754], [7.618, 0.258, 11.768], [3.583, 0.261, 11.768], [13.854, -3.174, 11.753], [9.728, -0.898, 12.657], [5.682, -0.882, 12.759], [1.61, -0.928, 12.72], [11.63, 2.576, 12.757], [7.84, -4.346, 12.76], [3.746, -4.338, 12.704], [13.818, -0.889, 12.758], [7.744, -2.05, 13.342], [3.685, -2.04, 13.325], [13.692, 1.425, 13.337], [9.63, 1.385, 13.313], [5.817, -5.441, 13.326], [1.758, -5.535, 13.332], [11.802, -1.99, 13.325], [7.665, -8.037, 15.607], [8.324, -5.628, 15.377], [9.076, -3.153, 15.35], [10.013, -7.56, 15.145], [10.725, -5.028, 15.583], [11.388, -2.569, 15.653], [12.368, -6.937, 15.287], [13.032, -4.419, 15.461], [13.775, -1.972, 15.22], [14.726, -6.41, 15.527], [15.395, -3.926, 15.258], [16.122, -1.345, 15.641], [17.038, -5.802, 15.568], [17.748, -3.3, 15.169], [18.436, -0.79, 15.21], [19.452, -5.216, 15.435], [5.977, -6.216, 15.638], [6.708, -3.703, 15.292], [6.709, -9.214, 17.501], [7.396, -6.686, 17.568], [8.104, -4.225, 17.452], [9.099, -8.64, 17.467], [9.732, -6.177, 17.461], [10.438, -3.657, 17.568], [11.404, -7.984, 17.494], [12.127, -5.579, 17.505], [12.814, -3.078, 17.524], [13.756, -7.519, 17.467], [14.47, -4.964, 17.475], [15.138, -2.524, 17.473], [16.096, -6.877, 17.585], [16.801, -4.362, 17.474], [17.555, -1.951, 17.468], [18.462, -6.357, 17.473], [19.14, -3.879, 17.53], [5.754, -4.738, 17.487], [5.489, -3.406, 19.552], [6.447, -7.807, 19.552], [7.143, -5.32, 19.552], [7.84, -2.832, 19.552], [8.797, -7.233, 19.552], [9.494, -4.746, 19.552], [10.191, -2.258, 19.552], [11.148, -6.659, 19.552], [11.845, -4.172, 19.552], [12.542, -1.684, 19.552], [13.499, -6.085, 19.552], [14.196, -3.598, 19.552], [14.892, -1.111, 19.552], [15.85, -5.511, 19.552], [16.546, -3.024, 19.552], [17.243, -0.537, 19.552], [18.2, -4.937, 19.552], [18.897, -2.45, 19.552], [7.782, -8.253, 21.608], [8.478, -5.766, 21.608], [9.175, -3.279, 21.608], [10.132, -7.679, 21.608], [10.829, -5.192, 21.608], [11.526, -2.705, 21.608], [12.483, -7.105, 21.608], [13.18, -4.618, 21.608], [13.876, -2.131, 21.608], [14.834, -6.531, 21.608], [15.53, -4.044, 21.608], [16.227, -1.557, 21.608], [17.184, -5.957, 21.608], [17.881, -3.47, 21.608], [18.578, -0.983, 21.608], [19.535, -5.383, 21.608], [6.128, -6.34, 21.608], [6.824, -3.853, 21.608]]}, "run_times": ["search of a film's placings with PET-MAD (135 atoms): 97 s on 16 vCPUs (AMD EPYC).", "r²SCAN+rVV10 relaxation of a slab, 5 runs (63 to 135 atoms): 84 to 483 s each on 16 vCPUs (AMD EPYC, Intel Xeon)."]}